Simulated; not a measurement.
{"formula": "Mg4Pd5Au", "space_group": "P4/mmm", "property": "Bader charges", "method": {"name": "r²SCAN, with Bader's analysis of the density", "program": "our DFT code", "known_error": "In our tests on over 100 crystals, our DFT code's and VASP's mean charges of an element differed by 0.01 e in the median, and by about 0.3 e at most, in perchlorates, where our DFT code's match a calculation with all the electrons."}, "notes": ["Sites are numbered by element in the order of the structure's list, and are given only where an element's atoms differ by 0.05 e or more.", "A Bader charge is not an oxidation state: in a salt it's usually smaller, and in an alloy it also counts how the atoms share the space.", "Our own script averages the atoms' charges, and gives any maximum of the density on a bond between two like atoms of a non-metal or metalloid to those atoms.", "Electrons between the atoms, as in an electride, count as an atom's unless the density has a maximum there.", "The values leave out spin–orbit coupling."], "structure": {"cell": {"a": 3.21, "c": 15.327}, "sites": [["Mg", "2g", 0, 0, 0.0999], ["Mg", "2g", 0, 0, 0.3018], ["Pd", "1c", 0.5, 0.5, 0], ["Pd", "2h", 0.5, 0.5, 0.1988], ["Pd", "2h", 0.5, 0.5, 0.3942], ["Au", "1b", 0, 0, 0.5]], "relaxed_in": "r²SCAN", "starting_structure": "a calculated one from the Alexandria database"}, "values": {"mean_charges_e": {"Mg": 1.59, "Pd": -1.21, "Au": -0.31}, "charges_of_unlike_sites_e": {"Pd1": -1.57, "Pd2": -1.51, "Pd3": -0.72}, "mean_basin_volumes_Å3": {"Mg": 5.5, "Pd": 23.4, "Au": 18.7}}, "ground_state": {"method": "r²SCAN", "program": "our DFT code", "energy_above_hull_meV_per_atom": 39, "magnetic_order": "none"}, "run_times": {"this_property": ["Our DFT code, r²SCAN single point with Bader charges (10 atoms, 576 k-points): 21 s on 4 vCPUs (AMD EPYC)."]}}